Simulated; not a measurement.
{"formula": "SrBi2Cu2O4Te2", "space_group": "I4/mmm", "property": "band gap", "method": {"name": "HSE06, without phonons or spin–orbit coupling, but for the values that name the coupling", "program": "dft", "known_error": "In our tests HSE06 closed several narrow gaps, of up to 0.3 eV, and an optical one of 0.75 eV. A zero can also be false where the real crystal has a lower symmetry."}, "notes": ["The calculation keeps the crystal's symmetry, so it could miss a gap that needs orbitals or charges to order, or atoms to pair."], "values": {"band_gap_eV": 0.0, "band_gap_with_spin_orbit_eV": 0.0}, "structure": {"cell": {"a": 3.905, "c": 28.198}, "sites": [["Sr", "2a", 0, 0, 0], ["Bi", "4e", 0, 0, 0.4077], ["Cu", "4d", 0, 0.5, 0.25], ["O", "8g", 0, 0.5, 0.0579], ["Te", "4e", 0, 0, 0.1895]], "relaxed_in": "r²SCAN+rVV10", "starting_structure": "a calculated one from the Alexandria database"}, "ground_state": {"method": "r²SCAN+rVV10", "program": "dft", "energy_above_hull_meV_per_atom": 77, "band_gap_eV": 0.0, "band_gap_with_spin_orbit_eV": 0.0, "magnetic_order": "none"}, "notes_on_the_results": {"notes": ["When HSE06 is made self-consistent with spin–orbit coupling, there is still no gap."]}, "run_times": {"this_property": ["HSE06 single point with band energies (11 atoms, 81 k-points, bands at 7 k-points): 27 s on 16 vCPUs (AMD EPYC).", "HSE06 single point (11 atoms, 81 k-points): 19 s on 16 vCPUs (AMD EPYC).", "r²SCAN+SOC single point with band energies (11 atoms, 144 k-points, with a search for the band edges over many further k-points): 38 s on 16 vCPUs (AMD EPYC).", "HSE06+SOC single point with band energies (11 atoms, 81 k-points, bands at 2 k-points): 99 s on 32 vCPUs (AMD EPYC).", "r²SCAN single point, 2 runs (11 atoms): 7 s (49 k-points) and 20 s (400 k-points) on 4 vCPUs (AMD EPYC).", "r²SCAN single point with band energies (11 atoms, 200 k-points, bands at 119 k-points): 14 s on 16 vCPUs (AMD EPYC).", "Together these used 81 vCPU-minutes."]}}